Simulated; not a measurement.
{"formula": "Ag5Zn4Sn", "space_group": "P4/mmm", "property": "Bader charges", "method": {"name": "r²SCAN, with Bader's analysis of the density", "program": "our DFT code", "known_error": "In our tests on over 100 crystals, our DFT code's and VASP's mean charges of an element differed by 0.01 e in the median, and by about 0.3 e at most, in perchlorates, where our DFT code's match a calculation with all the electrons."}, "notes": ["Sites are numbered by element in the order of the structure's list, and are given only where an element's atoms differ by 0.05 e or more.", "A Bader charge is not an oxidation state: in a salt it's usually smaller, and in an alloy it also counts how the atoms share the space.", "Our own script averages the atoms' charges, and gives any maximum of the density on a bond between two like atoms of a non-metal or metalloid to those atoms.", "Electrons between the atoms, as in an electride, count as an atom's unless the density has a maximum there.", "The values leave out spin–orbit coupling.", "The remaining notes are on the crystal's structure and ground state.", "r²SCAN puts grey tin, the reference for Sn, about 0.1 eV per atom too far below white tin, the metal (against the real difference in Mehl et al., arXiv:2010.07168). So a metal's formation energy can be about 0.1 eV too high for each Sn atom, as our fit to measured intermetallics also finds, with a wide scatter. That changes its energy above the hull only where elemental Sn is a competing phase."], "values": {"mean_charges_e": {"Ag": -0.25, "Zn": 0.3, "Sn": 0.06}, "charges_of_unlike_sites_e": {"Ag1": -0.3, "Ag2": -0.3, "Ag3": -0.19}, "mean_basin_volumes_Å3": {"Ag": 18.3, "Zn": 13.3, "Sn": 23.7}}, "structure": {"cell": {"a": 3.039, "c": 18.245}, "sites": [["Ag", "1a", 0, 0, 0], ["Ag", "2g", 0, 0, 0.1837], ["Ag", "2g", 0, 0, 0.3685], ["Zn", "2h", 0.5, 0.5, 0.0922], ["Zn", "2h", 0.5, 0.5, 0.2768], ["Sn", "1d", 0.5, 0.5, 0.5]], "relaxed_in": "r²SCAN", "starting_structure": "a calculated one from the Alexandria database"}, "ground_state": {"method": "r²SCAN", "program": "our DFT code", "energy_above_hull_meV_per_atom": 59, "magnetic_order": "none"}, "run_times": {"this_property": ["Our DFT code, r²SCAN single point with Bader charges (10 atoms, 484 k-points): 21 s on 4 vCPUs (AMD EPYC)."]}}